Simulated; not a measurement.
{"formula": "Hf3Al3C", "space_group": "Fd-3m", "property": "electric field gradients and quadrupole couplings", "method": {"name": "r²SCAN", "program": "dft", "known_error": "In our tests on 74 crystals, 83 quadrupole couplings of various elements lay typically 10% from the measured ones, and within 25% four times in five, though small ones can be far off."}, "notes": ["The gradients are for atoms at rest. Vzz is the tensor's principal value of largest size. A coupling is the size of eQVzz/h, for the isotope's tabulated quadrupole moment Q (Stone, IAEA, INDC(NDS)-0833, 2021). A site's number counts its element's sites in the structure's order.", "Spin–orbit coupling is left out, which can move the gradients at and beside Hf. In our tests it moved some heavy elements' by next to nothing, and Bi's in Bi₂Se₃ by over half."], "caution": "Some of these results are doubtful; see the notes after them.", "structure": {"origin_choice": 2, "cell": {"a": 12.241}, "sites": [["Hf", "48f", 0.4406, 0.125, 0.125], ["Al", "16c", 0, 0, 0], ["Al", "32e", 0.2105, 0.2105, 0.2105], ["C", "16d", 0.5, 0.5, 0.5]], "relaxed_in": "r²SCAN", "starting_structure": "a calculated one from the Alexandria database"}, "values": {"sites": {"Hf": {"Vzz_1e21_V_per_m2": -39.6, "asymmetry": 0.02, "isotope": "177Hf", "quadrupole_coupling_size_MHz": 3223, "highest_NQR_line_MHz": 691}, "Al1": {"Vzz_1e21_V_per_m2": 0.71, "asymmetry": 0.0, "Vzz_axis": "along ⟨111⟩", "isotope": "27Al", "quadrupole_coupling_size_MHz": 2.51, "highest_NQR_line_MHz": 0.753}, "Al2": {"Vzz_1e21_V_per_m2": 0.18, "asymmetry": 0.0, "Vzz_axis": "along ⟨111⟩", "isotope": "27Al", "quadrupole_coupling_size_MHz": 0.638, "highest_NQR_line_MHz": 0.192}, "C": {"Vzz_1e21_V_per_m2": -0.6, "asymmetry": 0.0}}}, "ground_state": {"method": "r²SCAN", "program": "dft", "energy_above_hull_meV_per_atom": 84, "magnetic_order": "none"}, "notes_on_the_results": {"notes": ["At Al1, a coarser mesh of k-points changes the gradient by 6%.", "At Al2, a coarser mesh of k-points changes the gradient by 11%.", "By Löwdin's projections, Al1's p orbital along the axis of Vzz holds 0.70 electrons, and the two across it 0.82 each on average; Al2's p orbital along the axis of Vzz holds 0.77 electrons, and the two across it 0.79 each on average. These counts move charge from anions to cations, so they compare only between sites with like neighbours, and to about 0.03 electron. In our tests an imbalance of under 0.2 electron followed the gradient poorly.", "At Hf and C, a coarser mesh of k-points may change the gradient by up to a quarter, or by 0.04 × 10²¹ V/m² where it is small."]}, "run_times": {"this_property": ["r²SCAN single point with electric field gradients (28 atoms, 6×6×6 k-mesh): 13 s on 16 vCPUs (AMD EPYC).", "r²SCAN single point with electric field gradients (28 atoms, 5×5×5 k-mesh): 25 s on 4 vCPUs (AMD EPYC).", "r²SCAN single point (28 atoms, 6×6×6 k-mesh): 18 s on 16 vCPUs (AMD EPYC).", "Together these used 9.9 vCPU-minutes."]}}